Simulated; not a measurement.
{"property": "XPS core-level shifts at a defect", "host": "α-Al₂O₃", "formula": "Al2O3", "space_group": "R-3c", "defect": "Cl on a site of O next to Zn on a site of Al", "symbol": "Cl_O–Zn_Al(0)", "charge": 0, "series": ["Core-level shifts of Zn in α-Al₂O₃", "Core-level shifts of Cl in α-Al₂O₃", "Core-level shifts of the host's atoms around a guest on a site of O next to Zn on a site of Al in α-Al₂O₃"], "method": "Every value is calculated by DFT, and not measured, in the plane-wave PAW program VASP 6.6.1. The cell has 190 sites, on a lattice from r²SCAN in our DFT code, with one mean-value k-point, a cutoff of 410 eV, a finer grid for the density than usual and the PAW files Al_GW, Cl_GW, O and Zn. The start is the lowest state of this charge in an earlier search of many sites, shapes and spins, in r²SCAN and HSE06. Its relaxation is in the meta-GGA r²SCAN, as a closed shell. That state's bonds, charges and core levels are used to choose at most three atoms, within 5.5 Å of the defect. On that structure, r²SCAN, the screened hybrid HSE06 and the GGA PBEsol give each one's binding energy as the difference of two total energies (ΔSCF), without and with a whole core hole. Its electron leaves the cell, the valence electrons relax, and the atoms and the other core electrons are held. The hole has no spin, and there is no spin–orbit coupling. Such an energy holds a constant of the PAW file, so only its shift is given, from a reference in the same supercell. Our own code aligns each cell with the perfect one by its far atoms' core levels, and takes out the potential of a charged defect's images, as Kumagai and Oba's point charges (Phys. Rev. B 89, 195205) in the crystal's calculated static permittivity. Bader charges are from critic2, with the smooth valence density summed in the whole density's basins, so they can differ from all-electron ones. The warm-ups start from neutral atoms' density, which in a charged cell draws a harmless warning from VASP's mixer (BRMIX).", "definitions": "A positive shift is to a higher binding energy. It's that between two peaks of one sample, with one Fermi level, in the limit of few defects. A defect that moves the Fermi level also moves all the peaks together, which isn't counted. A charged defect's own potential is counted, with no screening by free carriers or by a nearby defect of the other sign. The initial-state part is from the Kohn–Sham core level in the ground state, and the screening part is the rest, which is negative where the electrons screen the hole better than at the reference. The final state is the one that an SCF with a closed shell reached, and there are no satellites, widths or intensities. Few atoms lie beside a dilute defect, so a shift doesn't show that its peak could be seen. A small v is a vacancy.", "lab_check": "This method missed its lab check, whose mark was a mean miss of 25%. On 36 shifts of a host's atom with one or two known bonds changed, r²SCAN's mean miss was 0.63 eV, or 56% of the measured shifts' mean size (59% in HSE06 and 52% in PBEsol). Of the 34 that were measured at 0.3 eV or more, it gave 33 the right sign and 1 almost no shift, but it gave the smaller shift of Si–H in silicon the wrong sign. All are lines of O, C, Si, Ge or As, so no metal's line was checked, and none was measured at a lone defect in a bulk crystal. They are of the same bond at a surface, at an interface or in a film, where its strain, screening and charge differ. Our shift was too large in 13 of the 14 where our defect was charged (mostly O–H), and too small in 15 of the 22 where it was neutral. On 6 shifts between two forms of a guest, mostly in heavily doped or implanted samples, r²SCAN's mean miss was 2.55 eV (89%), with every sign right. Most of that miss is from two shifts in SiO₂ between forms of opposite charge, which it made about 2.5 times too large.", "known_error": "In our tests in r²SCAN, a cell about twice as large moved 35 shifts at 16 charged defects by a mean 0.02 eV (1.5% of their mean size) and at most 0.08, and 12 shifts at 6 neutral ones by a mean 0.04 eV (6%) and at most 0.15, at a deep defect in silicon. A cutoff of 600 eV with harder PAW files for the light elements moved 20 shifts by a mean 0.01 eV (0.7%). Like atoms' core levels in the perfect cells differ by up to 0.04 eV, and mostly by under 0.01, so a shift of under 0.1 eV means little. Searching 61 defects again, with three times the random moves, found a lower state at 7 of their 183 stable charges (4%).", "notes": ["In our tests on a few gas molecules, the frozen core of this PAW file for Al put two Al 2p shifts a mean 0.15 eV (12%) off all-electron ΔSCF's in PySCF."], "lines": [{"line": "Zn 2p", "atom": "Zn1", "which": "the defect's own Zn", "neighbours_in_r²SCAN": "5 O at 1.86 to 2.41 Å and 1 Cl at 2.35 Å", "Bader_charge_in_r²SCAN_e": 1.33, "against": "the line of Zn_Al(-1) in the same crystal", "shift_eV": {"r²SCAN": 0.88, "HSE06": 0.86, "PBEsol": 0.84}, "agreement_between_methods": "The three methods agree on the sign. They span 0.04 eV, or 5% of their mean size.", "parts_in_r²SCAN_eV": {"initial_state": 1.09, "screening": -0.21}, "alignment_and_images_included_in_r²SCAN_eV": 0.42, "reference_sites_in_r²SCAN": [{"neighbours": "6 O at 1.94 to 2.19 Å", "Bader_charge_e": 1.35}]}, {"line": "Cl 2p", "atom": "Cl2", "which": "the defect's own Cl", "neighbours_in_r²SCAN": "3 Al at 2.13 to 2.23 Å, 1 Zn at 2.35 Å and 6 O at 2.69 to 2.75 Å", "Bader_charge_in_r²SCAN_e": -0.87, "against": "the line of Cl_O(+1) in the same crystal", "shift_eV": {"r²SCAN": -0.81, "HSE06": -0.8, "PBEsol": -0.79}, "agreement_between_methods": "The three methods agree on the sign. They span 0.02 eV, or 3% of their mean size.", "parts_in_r²SCAN_eV": {"initial_state": -0.77, "screening": -0.04}, "alignment_and_images_included_in_r²SCAN_eV": -0.38, "reference_sites_in_r²SCAN": [{"neighbours": "4 Al at 2.13 to 2.26 Å and 8 O at 2.66 to 2.76 Å", "Bader_charge_e": -0.91}]}, {"line": "Al 2p", "atom": "Al6", "which": "the Al whose bonds the defect changes most, or one of several such, which is on or near a site of its own, 2.1 Å from the nearest part of the defect", "neighbours_in_r²SCAN": "5 O at 1.78 to 2.01 Å and 1 Cl at 2.13 Å", "Bader_charge_in_r²SCAN_e": 2.5, "against": "the line of Al in the perfect crystal", "shift_eV": {"r²SCAN": 0.03, "HSE06": 0.03, "PBEsol": 0.01}, "agreement_between_methods": "The three methods agree that it's within 0.1 eV of zero. They span 0.02 eV.", "parts_in_r²SCAN_eV": {"initial_state": 0.15, "screening": -0.12}, "alignment_and_images_included_in_r²SCAN_eV": 0.04, "reference_sites_in_r²SCAN": [{"neighbours": "6 O at 1.86 to 1.97 Å", "Bader_charge_e": 2.52}]}], "structure_in_r²SCAN": {"shape": "One Zn lies 0.41 Å from a 6-fold site of Al, with 5 O at 1.86 to 2.41 Å and 1 Cl at 2.35 Å. One Cl lies on a 4-fold site of O, with 3 Al at 2.13 to 2.23 Å, 1 Zn at 2.35 Å and 6 O at 2.69 to 2.75 Å. Those two atoms are 2.35 Å apart.", "largest_force_eV_per_Å": 0.01, "triplet_above_the_closed_shell_at_this_structure_and_k_point_eV": 7.16, "nearest_and_most_shifted_atoms": {"columns": "atom, x, y and z (Å from the defect's middle), Bader charge (e), and initial-state shift (eV; Al 2p, Cl 2p, O 1s and Zn 2p) from its own site in the perfect crystal, or for one of the defect's own atoms from its reference", "rows": ["Zn1 0.817 -0.034 0.842 +1.33 +1.09", "Cl2 -0.817 0.034 -0.842 -0.87 -0.77", "O3 2.613 -0.096 1.323 -1.57 -0.12", "O4 -0.036 1.634 1.320 -1.59 -0.16", "O5 -0.301 -1.522 1.369 -1.58 -0.12", "Al6 -1.773 1.623 -1.882 +2.50 +0.15", "Al7 -1.789 -1.598 0.141 +2.50 +0.08", "Al8 0.916 0.048 -2.251 +2.51 +0.03", "O9 1.548 -1.265 -0.967 -1.63 -0.55", "O10 1.527 1.348 -0.997 -1.64 -0.62", "O11 -2.402 -0.137 1.337 -1.67 +0.08", "O12 -0.181 1.420 -3.085 -1.67 -0.01", "O13 -2.388 0.190 -3.086 -1.68 +0.15", "O14 0.045 -1.434 -3.057 -1.68 +0.02", "Al15 3.131 -1.334 -0.061 +2.52 -0.16", "O16 -3.311 1.326 -0.910 -1.68 +0.12", "Al17 3.181 1.421 -1.732 +2.52 -0.19", "O18 -2.372 2.766 -3.113 -1.68 +0.32", "O19 4.645 -1.380 1.275 -1.68 -0.23", "O20 0.032 4.073 1.275 -1.68 -0.20"]}, "references": {"Cl_O(+1)": "One Cl lies on a 4-fold site of O, with 4 Al at 2.13 to 2.26 Å and 8 O at 2.66 to 2.76 Å.", "Zn_Al(-1)": "One Zn lies on a 6-fold site of Al, with 6 O at 1.94 to 2.19 Å."}, "primitive_cell_Å": ["-4.7596 0.0000 0.0000", "2.3798 -4.1219 0.0000", "-2.3798 1.3740 4.3321"], "supercell_matrix": [[-2, -3, -1], [0, 2, -1], [3, 0, -1]], "nearest_image_Å": 12.7}, "run_times": ["r²SCAN relaxation in VASP, with core levels and a triplet's single point, 3 runs (190 atoms): 609 to 701 s each on 16 vCPUs (AMD EPYC, Intel Xeon).", "r²SCAN relaxation of the perfect cell in VASP, with core levels (190 atoms): 185 s on 16 vCPUs (Intel Xeon).", "r²SCAN single point in VASP, and its Bader charges in critic2, 4 runs (190 atoms): 348 to 443 s each on 16 vCPUs (AMD EPYC).", "r²SCAN single points without a core hole and with each, in VASP, from a semilocal warm-up, 5 runs (190 atoms): 408 to 1,030 s each on 16 vCPUs (AMD EPYC).", "HSE06 single point without a core hole, in VASP, from a semilocal warm-up, 4 runs (190 atoms): 898 to 1,653 s each on 16 vCPUs (AMD EPYC, Intel Xeon).", "HSE06 single point with a core hole, in VASP, from a semilocal warm-up, 7 runs (190 atoms): 964 to 1,260 s each on 16 vCPUs (AMD EPYC, Intel Xeon).", "PBEsol single points without a core hole and with each, in VASP, from a semilocal warm-up, 5 runs (190 atoms): 172 to 448 s each on 16 vCPUs (AMD EPYC).", "PBEsol single point without a core hole, in VASP, from a semilocal warm-up (190 atoms): 137 s on 16 vCPUs (AMD EPYC)."]}